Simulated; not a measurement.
{"formula": "ZnTaO3F", "space_group": "P-1", "property": "lattice thermal conductivity", "of": {"temperature_K": 300}, "method": {"name": "the phonons' Boltzmann equation with three-phonon, four-phonon and isotope scattering, and wave-like tunnelling between branches, on forces from r²SCAN", "program": "The DFT code, phono3py 4.13 and FourPhonon 1.3, with our own scripts for the force constants", "known_error": "In our test of r²SCAN near 300 K on 7 crystals with such strongly damped phonons, it was typically a factor of 1.4 from the measured value, and mostly too low."}, "notes": ["The crystal is taken as perfectly ordered, and any mixing of its elements on one kind of site, as in a solid solution, would usually lower the conductivity, and greatly if their masses differ widely.", "The conductivity is a mean over directions, for the perfect lattice as it is at 0 K, whether or not that survives to this temperature.", "The force constants were fitted to the forces in 142 randomly displaced supercells, with Born charges found by perturbation theory with r²SCAN.", "The strongest bonds set the cubic forces' share, which says little of a loosely held atom.", "The carriers' medians are weighted by the heat that each mode carries, and that of the free path needn't be the product of the other two. These medians follow whichever modes still carry the heat, so more scattering can raise them.", "The carriers' speed along a direction is only its part that way, and the figures that name no direction are of the mean.", "Branches are counted from the lowest at each wavevector.", "The phonons' mesh has 637 wavevectors, and a listed mode's share of the heat is that of all its equivalent wavevectors together. The modes nearest Γ also stand for the longer waves that the mesh misses, so their shares, and those of the lowest frequencies, depend on the mesh. The four-phonon rates are sampled at random, so the lifetime and share of a mode that is scattered mostly that way can be far off.", "Tunnelling between branches is in the conductivity, and is left out of the shares of the heat and of the medians.", "Wavevectors q are in the reciprocal axes of the conventional cell.", "The values leave out spin–orbit coupling.", "The remaining notes are on the crystal's structure and ground state.", "In a wide-gap oxide of Ti, V, Nb, Ta, Mo or W, the gap in r²SCAN is typically 0 to 15% below the measured edge of absorption, by our tests."], "caution": "Some of these results are doubtful; see the notes after them.", "values": {"conductivity_W_per_m_K": 3.0, "conductivity_by_axis_W_per_m_K": {"a": 3.7, "b": 2.1, "c": 3.3}, "principal_conductivities_W_per_m_K": [1.8, 3.1, 4.1], "isotopically_pure_conductivity_W_per_m_K": 3.0, "conductivity_in_100_nm_grains_W_per_m_K": 2.4, "conductivity_by_axis_within_one_100_nm_grain_W_per_m_K": {"a": 2.9, "b": 1.8, "c": 2.6}, "frequency_below_which_heat_is_carried_in_100_nm_grains_cm-1": {"50%": 69, "90%": 375}, "percent_of_heat_by_the_lowest_three_branches_in_100_nm_grains": 56, "lattice_thermal_diffusivity_mm2_per_s": 1.2, "isochoric_heat_capacity_MJ_per_m3_K": 2.54, "heat_carriers": {"median_free_path_nm": 12, "median_speed_km_per_s": 2.4, "median_lifetime_ps": 5.2, "percent_of_heat_capacity_that_carries_half_the_heat": 1.2}, "heat_carriers_along_the_best_direction": {"median_speed_km_per_s": 2.0, "median_lifetime_ps": 5.8, "percent_of_heat_capacity_that_carries_half_the_heat": 0.53}, "heat_carriers_along_the_worst_direction": {"median_speed_km_per_s": 1.3, "median_lifetime_ps": 3.2, "percent_of_heat_capacity_that_carries_half_the_heat": 1.3}, "frequency_below_which_heat_is_carried_cm-1": {"50%": 51, "90%": 321}, "percent_of_heat_by_frequency_cm-1": {"0 to 100": 69, "100 to 200": 15, "200 to 300": 4, "300 to 400": 4, "400 to 500": 2, "500 to 600": 1, "over 600": 5}, "percent_of_heat_by_branch": {"1": 20, "2": 29, "3": 17, "4": 3, "5": 3, "6": 2, "7 to 36": 27}, "modes_that_carry_the_most_heat": [{"branch": 2, "at": "q = (1/13, 0, 0)", "equivalent_wavevectors": 2, "frequency_cm-1": 17, "speed_km_per_s": 3.2, "lifetime_ps": 120, "percent_of_heat": 6.9}, {"branch": 2, "at": "q = (0, 0, 1/7)", "equivalent_wavevectors": 2, "frequency_cm-1": 19, "speed_km_per_s": 2.4, "lifetime_ps": 68, "percent_of_heat": 2.4}, {"branch": 1, "at": "q = (1/13, 1/7, 0)", "equivalent_wavevectors": 2, "frequency_cm-1": 19, "speed_km_per_s": 2.7, "lifetime_ps": 51, "percent_of_heat": 1.9}, {"branch": 1, "at": "q = (0, 0, 1/7)", "equivalent_wavevectors": 2, "frequency_cm-1": 13, "speed_km_per_s": 1.9, "lifetime_ps": 83, "percent_of_heat": 1.8}, {"branch": 3, "at": "q = (1/13, 0, 0)", "equivalent_wavevectors": 2, "frequency_cm-1": 34, "speed_km_per_s": 4.6, "lifetime_ps": 16, "percent_of_heat": 1.8}, {"branch": 3, "at": "q = (0, 1/7, 1/7)", "equivalent_wavevectors": 2, "frequency_cm-1": 46, "speed_km_per_s": 5.1, "lifetime_ps": 10, "percent_of_heat": 1.7}, {"branch": 1, "at": "q = (1/13, 0, 0)", "equivalent_wavevectors": 2, "frequency_cm-1": 13, "speed_km_per_s": 2.4, "lifetime_ps": 47, "percent_of_heat": 1.5}, {"branch": 2, "at": "q = (2/13, 0, 0)", "equivalent_wavevectors": 2, "frequency_cm-1": 34, "speed_km_per_s": 3.1, "lifetime_ps": 36, "percent_of_heat": 1.4}], "heat_capacity_weighted_anharmonic_linewidth_percent_of_frequency": 4.2, "cubic_forces_at_classical_thermal_displacements_percent_of_harmonic": 15, "four_phonon_percent_of_heat_carrying_phonons_scattering": 18, "tunnelling_percent_of_conductivity": 14}, "structure": {"cell": {"a": 3.788, "b": 6.655, "c": 6.503, "alpha": 69.05, "beta": 88.51, "gamma": 87.3}, "sites": [["Zn", "2i", 0.1253, 0.3488, 0.2076], ["Ta", "2i", 0.2494, 0.1603, 0.7856], ["O", "2i", 0.212, 0.384, 0.9021], ["O", "2i", 0.2431, 0.3097, 0.4955], ["O", "2i", 0.2504, 0.9191, 0.1417], ["F", "2i", 0.2679, 0.8665, 0.739]], "relaxed_in": "r²SCAN", "starting_structure": "a calculated one from the Open Quantum Materials Database"}, "ground_state": {"method": "r²SCAN", "program": "dft", "energy_above_hull_meV_per_atom": 33, "magnetic_order": "none"}, "notes_on_the_results": {"notes": ["The direction of the lowest principal value lies 19° from the normal to a and c.", "The conductivity would be 23% higher without four-phonon scattering, and unchanged in the relaxation-time approximation.", "Our own correction for the longest sound waves, which phono3py's mesh samples poorly, gives 11% of the conductivity.", "The grains' walls are taken to scatter every phonon. The conductivity in grains includes 0.41 W/(m K) of tunnelling, which was calculated again with the walls' scattering added to the modes' widths. The values by axis within one grain include tunnelling.", "Tunnelling isn't calculated again for the mean values without four-phonon scattering and with one isotope of each element, but is held at 0.41 W/(m K).", "By the fitted force constants, the lowest optical mode at Γ is 67 cm⁻¹, with 80% of its kinetic energy on Zn; and the lowest mode of the waves that double the cell, at q = (1/2, 1/2, 1/2), is 7 cm⁻¹, with 54% of its kinetic energy on Zn, 18% on O, 15% on Ta and 13% on F. Under 40 cm⁻¹ the fit can be off by tens of cm⁻¹, and can hide a weak instability. A mode can be low because its atoms are heavy, so these shares needn't show which atom is held most loosely. But a separate calculation by frozen waves gave 19 cm⁻¹ for the lowest mode of the waves that double the cell. So at least one of the two calculations is off there, and the conductivity may be too.", "At 300 K its phonons are strongly damped. Heat then also shifts their frequencies, which is left out, and can change the value by a third or more.", "A separate calculation of its harmonic spectrum, by frozen waves, found no imaginary mode at its own wavevectors."]}, "run_times": {"this_property": ["Drawing of randomly displaced supercells: 2 s on 4 vCPUs (AMD EPYC).", "r²SCAN single point, 112 runs: from 11 s (48 atoms, 4 k-points) to 22 s (48 atoms, 2×2×2 k-mesh) on 4 vCPUs (AMD EPYC), summing to 31 min.", "r²SCAN single point, 34 runs: from 7 s (36 atoms, 18 k-points) to 14 s (60 atoms, 9 k-points) on 16 vCPUs (AMD EPYC), summing to 5.7 min.", "r²SCAN DFPT permittivity and Born charges with their ground state (12 atoms, 54 k-points, further k-points of its own for the field's response): 11 s on 16 vCPUs (AMD EPYC).", "phono3py and FourPhonon, phonon Boltzmann transport with three-phonon scattering and randomly sampled four-phonon processes, after a fit of force constants to given forces (12 atoms, 637 three-phonon q-points): 6.7 min on 16 vCPUs (AMD EPYC).", "Together these used 5.4 vCPU-hours."]}}